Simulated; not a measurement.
{"formula": "La12SnSi5", "space_group": "Immm", "property": "magnetic ground state among collinear orders", "method": {"name": "r²SCAN", "program": "dft", "known_error": "On metals with no moment on V to Ni or in an f shell in our tests, it told rightly whether a magnet has a net moment or is an antiferromagnet in 4 of 7, gave moments to 7 of 18 that have no magnetic order, and made weak magnets' moments several times too large. Its competing phases and elements may have used any of our builds. Put on one zero, their energies agreed within 0.13 meV per atom in nine of ten, but about one magnetic run in fifty ended in another state."}, "notes": ["The moments are spins alone, and a site's is that within a sphere whose radius is about 0.4 of its atom's shortest bond.", "A label such as La1 counts that element's sites, in the structure's order.", "The values with spin–orbit coupling rest on a further run, with no atom moved and the spins started along c. All the others leave it out."], "caution": "Some of these results are doubtful; see the notes after them.", "structure": {"cell": {"a": 9.837, "b": 10.24, "c": 10.957}, "sites": [["La", "8l", 0, 0.1989, 0.2725], ["La", "8m", 0.2914, 0, 0.1816], ["La", "8n", 0.2337, 0.3165, 0], ["Sn", "2a", 0, 0, 0], ["Si", "2c", 0.5, 0.5, 0], ["Si", "4h", 0, 0.382, 0.5], ["Si", "4j", 0.5, 0, 0.3909]], "relaxed_in": "r²SCAN", "starting_structure": "a calculated one from the Alexandria database"}, "values": {"magnetic_order": "antiferromagnetic", "kind_of_order_is_decided_in_this_method": false, "net_moment_μB_per_formula_unit": 0.0, "site_moments_μB": {"La1": [0.19, -0.19], "La2": [0.06, -0.06]}, "with_spin_orbit": {"sizes_of_spin_moments_μB": {"La": {"from": 0.0, "to": 0.18}}}, "without_it_on_the_same_k_points": {"sizes_of_spin_moments_μB": {"La": {"from": 0.0, "to": 0.18}}}, "list_of_orders": [{"order": "the ground state's order (spins opposed in none of the La1–La1 pairs at 4.08 Å and all at 4.99 Å)", "energy_meV_per_magnetic_atom": -0.9}, {"order": "parallel spins (0.1 μB on La)", "energy_meV_per_magnetic_atom": 0}, {"order": "spins opposed in all of the La1–La1 pairs at 4.08 Å and none at 4.99 Å", "energy_meV_per_magnetic_atom": 0.6}, {"order": "no moments", "energy_meV_per_magnetic_atom": 11.2}]}, "ground_state": {"method": "r²SCAN", "program": "dft", "energy_above_hull_meV_per_atom": 21}, "notes_on_the_results": {"notes": ["By their coarse meshes of k-points, the list's energies can be several meV off.", "The magnetic order is undecided, since the lowest states are too close to rank with confidence. One of them has a net moment of 2.7 μB per formula unit, and the values are for another. Spins are parallel out to 4.07 Å, and opposed in all of the La1–La1 pairs at 4.98 Å and in all at 5.05 Å. The spins form alternating (101) layers, 3.3 to 4.0 Å apart. Only some starts reach its moments, and DFT often gives such a metal moments that the real one lacks, so this one's may not be real.", "This is the lowest state found from eight collinear starts. The list's distances and energies, per magnetic atom, are from rougher runs with fewer k-points, on the structure relaxed from parallel spins. With the two compared states relaxed and with the full k-points, this state lies 1.7 meV per magnetic atom below parallel spins. The atoms that count as magnetic here are 1/3 of the La."]}}